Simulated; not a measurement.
{"formula": "CsRbAu2", "space_group": "Amm2", "property": "relaxed structure and formation energy", "method": {"name": "r²SCAN", "program": "our DFT code", "known_error": "On alloys and other crystals with few anions or none in our tests, it missed measured formation enthalpies by 0.05 eV per atom and volumes by 1.5% on average. Its competing phases and elements may have used any of our builds. Put on one zero, their energies agreed within 0.13 meV per atom in nine of ten, but about one magnetic run in fifty ended in another state."}, "notes": ["A learned potential took the relaxation's first steps, and DFT finished it. No distortion of lower symmetry was looked for, except any that an order of spins or orbitals brings, so the crystal may be unstable against one.", "The values with spin–orbit coupling rest on a further run, with no atom moved. All the others leave it out. In our tests on six compounds, our DFT code and VASP differed by 0.01 eV per atom on average in the coupling's effect on the formation energy.", "The hull is built from a list of measured and predicted phases of these elements, in the same method. Most of those were relaxed by a learned potential and then loosely by DFT, which in a few left the potential's cell as it was.", "In our tests the cohesive energies of 22 transition metals missed by 0.4 eV per atom on average, and a compound carries its elements' errors in proportion.", "A label such as Au1 counts that element's sites, in the structure's order.", "The formation energy is relative to bcc Cs, bcc Rb and fcc Au.", "In an intermetallic compound, boride, carbide or silicide of a transition metal, the gap in r²SCAN can be too wide as well as too narrow."], "caution": "Some of these results are doubtful; see the notes after them.", "structure": {"cell": {"a": 4.937, "b": 4.934, "c": 12.546}, "sites": [["Cs", "2a", 0, 0, 0], ["Rb", "2b", 0.5, 0, 0.2812], ["Au", "2a", 0, 0, 0.7072], ["Au", "2b", 0.5, 0, 0.5826]], "relaxed_in": "r²SCAN", "before_relaxation": {"source": "a calculated one from the Alexandria database", "space_group": "Amm2", "cell": {"a": 5.039, "b": 4.981, "c": 12.685}, "sites": [["Cs", "2a", 0, 0, 0], ["Rb", "2b", 0.5, 0, 0.2804], ["Au", "2a", 0, 0, 0.7082], ["Au", "2b", 0.5, 0, 0.5799]]}}, "values": {"formation_energy_eV_per_atom": -0.34, "energy_above_hull_meV_per_atom": 6, "cohesive_energy_eV_per_atom": 2.41, "band_gap_eV": 0.37, "gap_is_direct": true, "least_direct_gap_eV": 0.37, "density_g_per_cm3": 6.65, "volume_Å3_per_atom": 38.2, "magnetic_order": "none", "formation_energy_with_spin_orbit_eV_per_atom": -0.3, "band_gap_with_spin_orbit_eV": 0.31, "least_direct_gap_with_spin_orbit_eV": 0.36, "dimensions_of_bonding": 3, "is_polar": true, "nearest_neighbours_Å": {"Au–Au": 2.92, "Rb–Au": 3.51, "Cs–Au": 3.58}, "neighbours": {"Cs": "7 Au (2 at 3.58, 4 at 3.64 and 1 at 3.67 Å) and 6 Rb (2 at 4.31 and 4 at 4.44 Å)", "Rb": "7 Au (2 at 3.51, 4 at 3.61 and 1 at 3.78 Å) and 6 Cs (2 at 4.31 and 4 at 4.44 Å)", "Au1": "2 Au at 2.92 Å (115° apart), 3 Cs (2 at 3.58 and 1 at 3.67 Å) and 4 Rb at 3.61 Å", "Au2": "2 Au at 2.92 Å (115° apart), 3 Rb (2 at 3.51 and 1 at 3.78 Å) and 4 Cs at 3.64 Å"}, "lowest_mixture_of_other_formulas": [{"formula": "RbAu", "space_group": "Cmcm", "share_of_atoms": 0.5, "formation_energy_eV_per_atom": -0.326, "structure_is_from": "Alexandria"}, {"formula": "CsAu", "space_group": "Cmcm", "share_of_atoms": 0.5, "formation_energy_eV_per_atom": -0.366, "structure_is_from": "Alexandria"}], "energy_above_that_mixture_meV_per_atom": 6}, "notes_on_the_results": {"notes": ["With a gap as narrow as this crystal's, r²SCAN can put the wrong valley lowest, as it does in Ge.", "The RbAu in the mixture lies 24 meV per atom below a measured form, which is in space group Pm-3m (COD 1517938).", "The CsAu in the mixture lies 6 meV per atom below a measured form, which is in space group Pm-3m (COD 1517937).", "Another structure of this formula, one from the Materials Project in space group Fm-3m, lies 17 meV per atom above the crystal.", "The relaxed crystal is itself among the listed phases, one from Alexandria.", "No moments survive from a start with parallel spins.", "The band gap is direct, at a point near k = (0, 0.46, 0). Here k is in the reciprocal axes of the conventional cell.", "Spin–orbit coupling changes the gap by at most a third, and on average narrows the direct gaps by under a third of the least one, so the bands are taken not to be inverted by it."]}, "run_times": {"relaxation_and_ground_state": ["The learned potential PET-MAD, first guess at the structure, which DFT may not use (4 atoms): 14 s on 4 vCPUs (AMD EPYC).", "Our DFT code, r²SCAN single point, 3 runs (4 atoms): from 4 s (72 k-points) to 8 s (288 k-points) on 4 vCPUs (AMD EPYC), summing to 18 s.", "Our DFT code, r²SCAN relaxation, 2 runs (4 atoms): 9 s (120 k-points, 5 steps) and 15 s (270 k-points, 4 steps) on 4 vCPUs (AMD EPYC).", "Our DFT code, r²SCAN single point with band energies, 2 runs (4 atoms, 160 k-points): 6 s (bands at 21 k-points) and 10 s (bands at 167 k-points) on 4 vCPUs (AMD EPYC).", "Our DFT code, r²SCAN+SOC single point with band energies (4 atoms, 72 k-points, bands at 12 k-points): 8 s on 4 vCPUs (AMD EPYC).", "Our DFT code, r²SCAN+SOC single point with band energies (4 atoms, 72 k-points, with a search for the band edges over many further k-points): 4 s on 16 vCPUs (AMD EPYC).", "Together these used 6.4 vCPU-minutes."]}}